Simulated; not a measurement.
{"formula": "EuCd2As2", "space_group": "P-3m1", "property": "magnetic moments under pressure", "method": {"name": "r²SCAN+rVV10, from cells of slightly less and more volume with the shape and atoms relaxed, at 0 K", "program": "dft", "known_error": "In our tests of r²SCAN on three strongly magnetic metals, the net moment's fall with pressure was within 12% of the measured one in two of them, but three times too small in YFe₂, and in 29 crystals whose d ln m/d ln V was 1 or more, another meta-GGA found no magnetic order in half, and typically differed by a factor of two in the rest."}, "notes": ["The remaining notes are on the crystal's structure and ground state.", "r²SCAN can make the volume of a compound of divalent Eu 5% too small."], "caution": "The crystal's structure or ground state is in some doubt; see the notes after the results.", "structure": {"cell": {"a": 4.44, "c": 7.215}, "sites": [["Eu", "1a", 0, 0, 0], ["Cd", "2d", "1/3", "2/3", 0.3651], ["As", "2d", "1/3", "2/3", 0.757]], "relaxed_in": "r²SCAN+rVV10", "starting_structure": "a calculated one from the Materials Project"}, "values": {"log_moment_slope_with_log_volume": 0.01, "hydrostatic_bulk_modulus_GPa": 57.0}, "measured": ["The measured bulk modulus is 60 GPa, by x-ray diffraction under pressure, on a powder (Jose et al., Physical Review B, 2023).", "A bulk modulus that is fitted to volumes under pressure depends on how fast the fit lets it rise with pressure, and can be off by several per cent. At room temperature it also tends to lie below its value at 0 K."], "ground_state": {"method": "r²SCAN+rVV10", "program": "dft", "energy_above_hull_meV_per_atom": 0, "magnetic_order": "ferromagnetic", "kind_of_order_is_decided_in_this_method": false}, "notes_on_the_results": {"notes": ["With 2% less and more volume (steps of 0.02 in ln V), and the shape and atoms relaxed, in the same magnetic order, the pressure changes by +1.19 and −1.09 GPa, which is a bulk modulus of 57.0 GPa. Each 1% of volume changes a by 0.29% and c by 0.42%.", "The integral of the spin density's size, which is 1.43 μB per atom, changes by −0.01% when squeezed and by +0.02% when stretched, so d ln m/d ln V is 0.01. The net moment changes by +0.002 and −0.001 μB per formula unit.", "The remaining notes are on the crystal's structure and ground state.", "The magnetic order is undecided, since the lowest states are too close to rank with confidence.", "r²SCAN puts europium's filled 4f states too high, which often closes a gap, and then makes its magnetic order unreliable. In that functional the crystal's electrons nearly fill whole bands, so the real one may well be a semiconductor.", "r²SCAN+rVV10 can choose the wrong magnetic order in a metal."]}, "run_times": {"this_property": ["r²SCAN+rVV10 relaxation in a fixed cell, 5 runs (5 atoms, 847 k-points, spin-polarised): from 13 s (1 step) to 25 s (3 steps) on 16 vCPUs (AMD EPYC), summing to 92 s."]}}